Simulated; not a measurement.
{"formula": "La3CeO4Se3", "space_group": "Amm2", "property": "electric field gradients and quadrupole couplings", "method": {"name": "r²SCAN", "program": "dft", "known_error": "In our tests on 74 crystals, none a known magnet or with a U, 83 quadrupole couplings lay typically 10% from the measured ones, but small ones can be far off, and in four salts with nearly degenerate d orbitals Fe's Mössbauer splittings were mostly 1.6 to 3 times too large."}, "notes": ["The gradients are for atoms at rest. Vzz is the tensor's principal value of largest size. A coupling is the size of eQVzz/h, for the isotope's tabulated quadrupole moment Q (Stone, IAEA, INDC(NDS)-0833, 2021). A site's number counts its element's sites in the structure's order.", "Spin–orbit coupling is left out, which can move the gradients at and beside Ce. In our tests it moved some heavy elements' by next to nothing, and Bi's in Bi₂Se₃ by over half.", "The gradients are those of the magnetic state, whose order, uneven filling of the orbitals or slight distortion can give a site a gradient or an asymmetry that the structure's symmetry forbids. Where it makes a site's atoms differ, the largest is given. An NQR line leaves out the hyperfine field of that order, which would split it.", "The remaining notes are on the crystal's structure and ground state.", "r²SCAN leaves the 4f electron of trivalent Ce at the Fermi level, which can make an insulator a metal. A partly filled 4f shell has several states in r²SCAN, and a calculation can end in one that is up to 0.1 eV per atom above the lowest.", "Without a U, r²SCAN can turn an insulating oxide or halide with moments into a metal.", "r²SCAN can give a metal moments that are too large, or that the real one lacks, and can choose the wrong order."], "caution": "Some of these results are doubtful; see the notes after them.", "structure": {"cell": {"a": 8.555, "b": 4.091, "c": 13.187}, "sites": [["La", "2a", 0, 0, 0], ["La", "4c", 0.2374, 0, 0.3145], ["Ce", "2b", 0.5, 0, 0.9806], ["O", "2a", 0, 0, 0.4128], ["O", "2b", 0.5, 0, 0.3847], ["O", "4c", 0.2459, 0, 0.9109], ["Se", "2a", 0, 0, 0.6891], ["Se", "4c", 0.3542, 0, 0.6406]], "relaxed_in": "r²SCAN", "starting_structure": "a calculated one from the Open Quantum Materials Database"}, "values": {"sites": {"La1": {"Vzz_1e21_V_per_m2": -11.6, "asymmetry": 0.38, "Vzz_axis": "along b", "isotope": "139La", "quadrupole_coupling_size_MHz": 57.6, "highest_NQR_line_MHz": 12.2}, "La2": {"Vzz_1e21_V_per_m2": 8.49, "asymmetry": 0.13, "Vzz_axis": "at 58° to its shortest bond (to O)", "isotope": "139La", "quadrupole_coupling_size_MHz": 42.3, "highest_NQR_line_MHz": 9.05}, "Ce": {"Vzz_1e21_V_per_m2": null}, "O1": {"Vzz_1e21_V_per_m2": -0.91, "asymmetry": 0.08, "isotope": "17O", "quadrupole_coupling_size_MHz": 0.563, "highest_NQR_line_MHz": 0.169}, "O2": {"Vzz_1e21_V_per_m2": -0.57, "asymmetry": 0.67, "isotope": "17O", "quadrupole_coupling_size_MHz": 0.352, "highest_NQR_line_MHz": 0.098}, "O3": {"Vzz_1e21_V_per_m2": 0.45, "asymmetry": 0.54, "isotope": "17O", "quadrupole_coupling_size_MHz": 0.281, "highest_NQR_line_MHz": 0.08}, "Se1": {"Vzz_1e21_V_per_m2": 9.66, "asymmetry": 0.34}, "Se2": {"Vzz_1e21_V_per_m2": 49.8, "asymmetry": 0.0}}}, "ground_state": {"method": "r²SCAN", "program": "dft", "energy_above_hull_meV_per_atom": 13, "magnetic_order": "antiferromagnetic", "kind_of_order_is_decided_in_this_method": false}, "notes_on_the_results": {"notes": ["In 10²¹ V/m², Vzz comes out as +11.8 (asymmetry 0.94) at Ce. That isn't given as a value, since the f shell may be partly filled, and this calculation can't be relied on for which of its orbitals are filled.", "At O1, O2, O3, Se1 and Se2, a coarser mesh of k-points may change the gradient by up to a quarter, or by 0.04 × 10²¹ V/m² where it is small.", "Where the asymmetry is near 1, Vzz's sign and axis say little.", "The remaining notes are on the crystal's structure and ground state.", "The magnetic order is undecided, since the states that were compared may fill their orbitals differently.", "The ground state's Fermi level lies about 0.2 eV above a gap of about 1.7 eV, with 2 electrons between them for every 22 atoms."]}, "run_times": {"this_property": ["r²SCAN single point with electric field gradients, 2 runs (22 atoms, spin-polarised): 7.2 min (192 k-points) and 12 min (432 k-points) on 16 vCPUs (Intel Xeon)."]}}